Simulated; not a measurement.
{"formula": "K2Zn(H2P2O7)2·2H2O", "space_group": "P-1", "property": "point defect", "of": {"defect": "H vacancy", "site": ["H", "2i", 0.4477, 0.2259, 0.4266]}, "method": {"name": "HSE06 supercell at one k-point, with the atoms held where r²SCAN left them after a search in PBEsol, and corrected for its size", "program": "VASP 6.6.1, with our DFT code for the band gap and the permittivities, and pydefect 0.10.1 for the correction"}, "notes": ["The remaining notes are on the crystal's structure and ground state.", "The gap in r²SCAN is typically 20 to 30% too narrow, by our tests."], "caution": "Some of these results are doubtful; see the notes after them.", "structure": {"cell": {"a": 6.835, "b": 7.364, "c": 7.549, "alpha": 80.39, "beta": 72.46, "gamma": 82.96}, "sites": [["K", "2i", 0.3898, 0.7611, 0.2008], ["Zn", "1a", 0, 0, 0], ["H", "2i", 0.113, 0.3133, 0.7837], ["H", "2i", 0.1278, 0.1747, 0.642], ["H", "2i", 0.2508, 0.4529, 0.0315], ["H", "2i", 0.4477, 0.2259, 0.4266], ["P", "2i", 0.179, 0.2232, 0.2539], ["P", "2i", 0.2502, 0.6873, 0.7409], ["O", "2i", 0.0487, 0.2084, 0.7657], ["O", "2i", 0.0626, 0.7345, 0.6484], ["O", "2i", 0.2079, 0.1046, 0.1027], ["O", "2i", 0.2432, 0.8242, 0.8697], ["O", "2i", 0.2417, 0.488, 0.8317], ["O", "2i", 0.2661, 0.1433, 0.413], ["O", "2i", 0.2671, 0.4153, 0.1639], ["O", "2i", 0.4343, 0.7099, 0.5591]], "relaxed_in": "r²SCAN", "starting_structure": "a measured one from the Crystallography Open Database"}, "values": {"host_band_gap_eV": 7.13, "stable_charges": [1, 0, -1], "transition_levels": [{"charges": "+1/0", "above_valence_band_eV": 1.44, "below_conduction_band_eV": 5.7}, {"charges": "0/-1", "above_valence_band_eV": 1.72, "below_conduction_band_eV": 5.42}]}, "ground_state": {"method": "r²SCAN", "program": "our DFT code", "energy_above_hull_meV_per_atom": 0, "magnetic_order": "none"}, "notes_on_the_results": {"notes": ["Charges from +1 to −1 were calculated, in a supercell of 93 atoms whose images lie 9.6 Å apart. There, at one mean-value k-point, away from Γ, VASP relaxed about eleven defect structures with PBEsol, and then, with r²SCAN, the best at each charge that the defect held. A relaxation stops, often at its first step in the second functional, once it is predicted to gain under 4 meV more in the first or 8 meV in the second, and that gain is counted. One that runs out of steps may have up to 50 meV left. The size correction (after Kumagai and Oba) uses a static permittivity of 5.1 to 6.6 by axis. Of three sites it is on the one that is lowest at a charge of −1, by 0.83 and 0.84 eV in PBEsol. Its other charges were started only there, and on another site its levels may differ. Of the four sites that H has, only three were calculated.", "VASP then ran HSE06 on three of the defect's structures and on the perfect cell, with the atoms held. Those are the states that were stable in r²SCAN or might become so, and the hybrid hasn't tested any other charge. The valence-band top is the perfect cell's highest level, moved by r²SCAN's step from its k-point to the true top, and the gap of 7.1 eV is HSE06's by our DFT code.", "As the Fermi level rises through the gap, the defect's charge goes from +1 to 0, then −1. (+1/0) lies 1.44 eV above the valence-band top and 5.70 eV below the conduction-band bottom. (0/−1) lies 1.72 eV above the valence-band top and 5.42 eV below the conduction-band bottom.", "Counting from the valence-band top, the study from r²SCAN's energies, in the same gap, has (+1/0) at 1.11 eV; (0/−1) at 1.87 eV.", "At a charge of −1, its nearest O (at first 1.02 Å away) moves about 0.15 Å outwards. At a charge of 0, with one unpaired electron and 63% of the atoms' spin on one O, its nearest O (at first 1.02 Å away) moves by under 0.05 Å on average. At a charge of +1, its nearest O (at first 1.02 Å away) moves about 0.4 Å inwards, and two O have formed a bond of 1.49 Å.", "At a charge of 0, HSE06 leaves a force of 1.5 eV/Å, net of any in the perfect cell, on an atom, so that state might gain up to some tenths of an eV by relaxing.", "In the study in r²SCAN, the last hole at a charge of +1 is bound hardly more deeply, if at all, than one that traps itself in the perfect crystal, which gains 1.34 eV with its self-interaction avoided. So it may belong or pass to the host, and that charge may not be stable. HSE06 often makes so wide a gap too narrow, by a few tenths of an eV or, in the widest, by over 2 eV, so levels may lie further from one edge or both than is given, and one just inside the true gap may be missed.", "At positive charges the search also started with the atom that has lost its H bonded to a neighbouring one. The sites were compared without such starts, which only the reported one had. Where that left a charge with several likely forms, r²SCAN relaxed each, and chose among them. A lower form that none of the starts leads to isn't ruled out."], "on_the_method": {"known_error": "This sort of defect wasn't checked systematically, but donors' levels deeper than 0.1 eV were 0.3 eV from measured ones on average, and anion vacancies' 0.5 eV."}}, "run_times": {"this_property": ["Our DFT code, r²SCAN single point (31 atoms, 36 k-points): 9 s on 16 vCPUs (AMD EPYC).", "Our DFT code, HSE06 single point with band energies (31 atoms, 3×3×3 k-mesh, bands at 1 k-point): 2.9 min on 16 vCPUs (AMD EPYC).", "Our DFT code, r²SCAN single point with band energies (31 atoms, 60 k-points, bands at 4 k-points): 11 s on 16 vCPUs (AMD EPYC).", "Our DFT code, r²SCAN DFPT Γ-point phonons, permittivity and Born charges with their ground state (31 atoms, 36 k-points, further k-points of its own for the field's response): 97 s on 16 vCPUs (AMD EPYC).", "pydefect, finite-size charge corrections, 12 runs: 2 to 7 s each on 4 vCPUs (AMD EPYC), summing to 39 s.", "Its runs, timed or not, include those on the perfect crystal, and the semilocal search for the defect's structures."]}}